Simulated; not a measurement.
{"formula": "Sc3AsS2", "space_group": "P-3m1", "property": "electric field gradients and quadrupole couplings", "method": {"name": "r²SCAN", "program": "dft", "known_error": "In our tests on 74 crystals, 83 quadrupole couplings of various elements lay typically 10% from the measured ones, and within 25% four times in five, though small ones can be far off."}, "notes": ["The gradients are for atoms at rest. Vzz is the tensor's principal value of largest size. A coupling is the size of eQVzz/h, for the isotope's tabulated quadrupole moment Q (Stone, IAEA, INDC(NDS)-0833, 2021). A site's number counts its element's sites in the structure's order."], "caution": "Some of these results are doubtful; see the notes after them.", "structure": {"cell": {"a": 3.751, "c": 9.17}, "sites": [["Sc", "1a", 0, 0, 0], ["Sc", "2d", "1/3", "2/3", 0.3289], ["As", "1b", 0, 0, 0.5], ["S", "2d", "1/3", "2/3", 0.838]], "relaxed_in": "r²SCAN", "starting_structure": "a calculated one from the Open Quantum Materials Database"}, "values": {"sites": {"Sc1": {"Vzz_1e21_V_per_m2": 0.16, "asymmetry": 0.0, "isotope": "45Sc", "quadrupole_coupling_size_MHz": 0.856, "highest_NQR_line_MHz": 0.183}, "Sc2": {"Vzz_1e21_V_per_m2": 0.08, "asymmetry": 0.0, "isotope": "45Sc", "quadrupole_coupling_size_MHz": 0.427, "highest_NQR_line_MHz": 0.092}, "As": {"Vzz_1e21_V_per_m2": 0.69, "asymmetry": 0.0, "Vzz_axis": "along c", "isotope": "75As", "quadrupole_coupling_size_MHz": 5.22, "highest_NQR_line_MHz": 2.61}, "S": {"Vzz_1e21_V_per_m2": -0.67, "asymmetry": 0.0, "isotope": "33S", "quadrupole_coupling_size_MHz": 1.13, "highest_NQR_line_MHz": 0.566}}}, "ground_state": {"method": "r²SCAN", "program": "dft", "energy_above_hull_meV_per_atom": 13, "magnetic_order": "none"}, "notes_on_the_results": {"notes": ["At As, a coarser mesh of k-points changes the gradient by 5%.", "By Löwdin's projections, As's p orbital along the axis of Vzz holds 1.40 electrons, and the two across it 1.38 each on average. These counts move charge from anions to cations, so they compare only between sites with like neighbours, and to about 0.03 electron. In our tests an imbalance of under 0.2 electron followed the gradient poorly.", "At Sc1, Sc2 and S, a coarser mesh of k-points may change the gradient by up to a quarter, or by 0.04 × 10²¹ V/m² where it is small.", "The remaining notes are on the crystal's structure and ground state.", "Another structure of this formula, one from Alexandria in space group Immm, lies 7 meV per atom below the crystal."]}, "run_times": {"this_property": ["r²SCAN single point with electric field gradients (6 atoms, 3,888 k-points): 9 s on 16 vCPUs (AMD EPYC).", "r²SCAN single point with electric field gradients (6 atoms, 2,023 k-points): 18 s on 4 vCPUs (AMD EPYC).", "r²SCAN single point (6 atoms, 882 k-points): 24 s on 4 vCPUs (Intel Xeon).", "Together these used 5.2 vCPU-minutes."]}}